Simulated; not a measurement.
{"formula": "ZrCu", "space_group": "Pm-3m", "property": "optical response and colour of a metal", "method": {"name": "r²SCAN", "program": "dft", "known_error": "In our tests on 21 metals, its reflectance near 633 nm missed the measured one by 4 percentage points in the median, but by 19 to 28 in copper, TiN and AuAl₂, and in an earlier test by 38 in VN."}, "notes": ["The spectrum is that of independent particles, without local fields or spin–orbit coupling. The free electrons' damping isn't calculated, but taken as 0.1 eV. The transitions between bands are smeared by 0.1 eV, and their lifetimes, which would smooth peaks and dips, are left out.", "A reflectance is a flat surface's at normal incidence, and the colour is that of its mirror reflection in daylight. They and ε are means over polarisations. The film is free-standing and has that mean ε, and the sunlight is AM1.5G. The sphere is far smaller than the wavelength, and a value for a range is a mean over photon energy.", "r²SCAN puts the filled d bands of Cu too high, so any transitions from them begin too low, in a true metal by some tenths of an eV. These are the figures of the magnetic order that is given, and can change much with that order. The plasma energy and colour can be far off if the moments are false.", "The lowest plasmon is taken as the first energy at which ε₁ rises through zero with an ε₂ under 2, or under 5 if that zero is sharp. The strongest peak of energy loss can lie far higher. Over 8 eV ε₁ often grazes zero, so the plasmon can be many eV wide, and another zero could have counted. Its energy hasn't been tested against measurement.", "The remaining notes are on the crystal's structure and ground state.", "A real form can lie above another if it is made at high pressure or temperature. DFT can also misrank two forms, as r²SCAN puts rutile above anatase, and hcp Co above bcc.", "r²SCAN can give a metal moments that are too large, or that the real one lacks, and can choose the wrong order."], "values": {"unscreened_plasma_energy_of_free_electrons_eV": 4.61, "lowest_plasmon_eV": 13.94, "interband_onset_eV": null, "reflectance_percent": {"450 nm": 41, "550 nm": 49, "633 nm": 51, "650 nm": 53}, "permittivity_at_633_nm": {"ε1": -2.6, "ε2": 13}, "interband_ε2": {"0.5 eV": 48, "0.75 eV": 53, "1 eV": 40, "1.25 eV": 24, "1.5 eV": 18, "2 eV": 13, "3 eV": 9.9, "5 eV": 8.4}, "plasmonic_quality_−ε1/ε2_at_633_nm": 0.2, "colour_CIELAB": {"L*": 75, "a*": -1, "b*": 8, "C*": 8}, "sunlight_absorbed_by_an_opaque_piece_percent": 42, "daylight_through_a_10_nm_film_percent": 33, "absorption_of_a_small_sphere_in_water_um2_per_um3": {"400 to 700 nm": 21, "700 to 1350 nm": 6.1}, "mean_interband_ε2_from_800_to_2500_nm": 37}, "structure": {"cell": {"a": 3.262}, "sites": [["Zr", "1a", 0, 0, 0], ["Cu", "1b", 0.5, 0.5, 0.5]], "relaxed_in": "r²SCAN", "starting_structure": "a calculated one from the Materials Project"}, "ground_state": {"method": "r²SCAN", "program": "dft", "energy_above_hull_meV_per_atom": 46, "magnetic_order": "ferromagnetic"}, "notes_on_the_results": {"notes": ["The mean ε₁ first rises through zero at 2.60 eV, but with an ε₂ of 11 that is too damped to count as a plasmon. The lowest zero that is sharp, or has little loss, is the plasmon at 13.94 eV.", "Up to 8 eV, the mean ε₂ of the transitions between bands has local peaks of 55 at 0.7 eV and 11 at 5.4 eV. It is already over 1 at 0.3 eV, the lowest energy that is looked at, so no onset is given. A clear window, in which it stays under 1 just above the plasmon, is looked for only where the plasmon lies under 5 eV.", "The absorption of a small sphere of it in water has no strong, clear peak between 0.5 and 5 eV, but rises to 49 μm² per μm³ by 5 eV. The sphere's plasmon needs ε₁ near −3.5 and a small ε₂.", "The remaining notes are on the crystal's structure and ground state.", "Another structure of this formula, one from the Materials Project in space group Cm, lies 25 meV per atom below the crystal."]}, "run_times": {"this_property": ["r²SCAN single point with independent-particle optics (2 atoms, 6,912 k-points, 17 empty bands, spin-polarised): 1.9 min on 4 vCPUs (AMD EPYC)."]}}